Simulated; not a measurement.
{"formula": "NaTbO2", "space_group": "I4_1/amd", "property": "electronic permittivity and Born charges", "method": {"name": "HSE06 perturbation theory, with the ions held, on the structure from r²SCAN", "program": "our DFT code", "known_error": "In our tests of HSE06 on 19 crystals without moments, the electronic permittivity was typically 2% from the measured one, and at worst 35% too low, but no tested crystal had 4f in the core."}, "notes": ["The indices and the reflectance, at normal incidence, hold well below the gap and above the vibrations, and the polarisability is by Clausius and Mossotti's relation. A single permittivity is a mean over directions, and the single index and the reflectance follow from the mean electronic permittivity. The principal indices are listed lowest first, and the birefringence is their spread.", "Tensors have x along a and y in the plane of a and b, and a Born tensor is that of the atom at its site's listed position, with a row for each direction of the field.", "The structure's stability wasn't tested in HSE06.", "The remaining notes are on the crystal's structure and ground state.", "Tb is calculated as trivalent, with its 4f electrons held in the core, so their moment and levels are left out. Its PAW file is pslibrary's, regenerated with an added f projector that was set by agreement with VASP.", "Tb's filled 4f level can really lie above the anions' bands, and narrow the gap greatly.", "The gap in r²SCAN is usually too narrow, unless a real 4f level lies inside it."], "caution": "The crystal's structure or ground state is in some doubt; see the notes after the results.", "structure": {"origin_choice": 2, "cell": {"a": 4.612, "c": 10.349}, "sites": [["Na", "4a", 0, 0.75, 0.125], ["Tb", "4b", 0, 0.25, 0.375], ["O", "8e", 0, 0.25, 0.1529]], "relaxed_in": "r²SCAN", "starting_structure": "a calculated one from the Materials Project"}, "values": {"electronic_permittivity": 3.38, "refractive_index": 1.84, "principal_refractive_indices": [1.832, 1.832, 1.849], "birefringence": 0.017, "reflectance_below_the_gap": 0.087, "electronic_polarisability_Å3_per_formula_unit": 5.81, "electronic_permittivity_tensor": [[3.36, 0, 0], [0, 3.36, 0], [0, 0, 3.42]], "born_charges_e": [{"site": "Na", "mean": 1.03, "tensor": [[1.0, 0, 0], [0, 1.0, 0], [0, 0, 1.07]]}, {"site": "Tb", "mean": 3.73, "tensor": [[3.76, 0, 0], [0, 3.76, 0], [0, 0, 3.68]]}, {"site": "O", "mean": -2.38, "tensor": [[-3.31, 0, 0], [0, -1.45, 0], [0, 0, -2.38]]}]}, "ground_state": {"method": "r²SCAN", "program": "our DFT code", "energy_above_hull_meV_per_atom": 0, "magnetic_order_without_4f_moments": "none"}, "notes_on_the_results": {"notes": ["The remaining notes are on the crystal's structure and ground state.", "Only estimates put some other structures of this formula higher, so one may still be lower. They rest on stored DFT results in VASP's r²SCAN, shifted by a fit to the scale of our DFT code's r²SCAN. Only the shift depends on structures that a learned potential relaxed."]}, "run_times": {"this_property": ["Our DFT code, HSE06 single point (8 atoms, 32 k-points): 15 s on 16 vCPUs (AMD EPYC).", "Our DFT code, HSE06 DFPT permittivity and Born charges with their ground state (8 atoms, 32 k-points, 64-point k-mesh for the field's response in a reduced basis, 1,440-point k-mesh for the sum of the electric susceptibility, 3×3×3 k-mesh for the exact exchange in that response): 10 min on 32 vCPUs (AMD EPYC).", "Together these used 5.5 vCPU-hours."]}}